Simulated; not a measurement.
{"step": "CH2CHCH(CH2)O* → CH2CHCHCH2* + O*", "face": "Ir(111)", "about": "Part of a network of reactions for the thermal atomic layer deposition of Ir on itself. The slab was cut from the crystal at rev-vdW-DF2's lattice (a = 3.859 Å), and is 11.1 Å thick, with its lowest 67% of atoms held. In rev-vdW-DF2's tests of this slab with Cl, CO and an adatom, a finer k-mesh than the energies' moved an energy of adsorption by up to 0.02 eV (1.0%), a wider cell (where the site was the same) by 0.05 eV (2.3%), and more held layers by 0.06 eV (2.9%), where the percentages are of those energies' mean size.", "method": "Plane-wave PAW DFT in our DFT code. rev-vdW-DF2 made the structures and vibrations, from starts that learned potentials proposed, and r²SCAN+rVV10, optB88-vdW and RPBE are single points on those structures. optB88-vdW is close kin to rev-vdW-DF2, so their agreement shows little, and RPBE has no dispersion, so it binds large fragments too weakly. A star marks what is adsorbed. Each fragment is alone in its cell on a clean face, where a film that grows is crowded and rough. Energies are electronic, with no zero-point energy unless they say so. The slab is Ir96, with its lowest 64 atoms held, in a cell of 1.03 nm² by 27.5 Å, with a dipole correction. Its k-mesh is 2×2 shifted for structures and 3×3 shifted for energies, which are extrapolated from a Gaussian smearing of 0.2 eV. Each energy had a search for lower electronic states. rev-vdW-DF2's also tested for a magnet, and the other methods have spin only where it found one. Wavenumbers are with the slab held still, so by the reduced mass the stretch of a bond to one of its atoms is too low, by up to about half where that atom is much the lighter. Reactants and products are each at their lowest found, and apart, from runs that aren't among those timed here. Atoms count as bonded within 1.22 times the sum of their covalent radii plus 0.1 Å, and hollows of different stacking aren't told apart.", "search": "The learned potential PET-MAD began 18 scans and 40 guesses with the bonds half made, and refined the lowest, which it also tried at 24 other places. Another learned potential climbed from 32 copies of the lowest tops. DFT tried 2 of the lowest paths, and a lower one may exist. Moves between sites and conformers are taken to be faster than the step. One calculator jumped between all these structures, which is the likely cause of any warning on its trajectory's energy.", "known_errors": ["Against 15 barriers of small molecules on Ru, Rh, Ir and NiAl, derived from measurements (three are those of functionals that match molecular beams, one of them RPBE), the mean absolute error was 0.41 eV (46% of the mean size) in rev-vdW-DF2, 0.50 (55%) in r²SCAN+rVV10, 0.35 (39%) in optB88-vdW and 0.16 (18%) in RPBE. On average rev-vdW-DF2 put the 7 from the gas 0.56 eV (77%) too low, the 5 splittings on the surface 0.29 eV (31%) too low and the 3 recombinations 0.28 eV (22%) too high. In rev-vdW-DF2, 29 differences between them of over 0.2 eV (0.87 on average) were 58% off, and 86% had the right sign. So rev-vdW-DF2 missed our pass mark (0.2 eV and 25%, with differences under 50% off and 85% right in sign). RPBE met it. Trends between faces are barely tested. No measured case had a halogen, a precursor or a large ligand, or was on Mo or a silicide.", "A random 162 steps were searched again on PET-MAD alone, about three times as hard and from another seed. In rev-vdW-DF2 its top was over 0.1 eV lower (about 14% of a typical barrier) in 24, and that much higher in 11. Only 10 of the lower ones were converged saddles that lead to the products, and those were at most 0.5 eV lower.", "As a test of the program alone, VASP made r²SCAN+rVV10 single points on the same structures for 1099 steps of smaller fragments without spin. Its barriers differed from our DFT code's by a mean 0.004 eV (0.6% of their mean size), and by at most 0.03."], "outcome": "The top is a saddle that was converged on DFT's forces, with a negative curvature along its mode. DFT relaxations from its two sides gave the structures before and after it. Those could stop at 0.05 eV/Å, so either may be a shelf and no true minimum.", "top_above_the_reactants_eV": {"rev-vdW-DF2": 1.01, "r²SCAN+rVV10": 1.03, "optB88-vdW": 1.0, "RPBE": 1.11, "range": "0.11 eV, 11% of their mean size (0.03 eV without RPBE)"}, "reaction_energy_eV": {"rev-vdW-DF2": -0.4, "r²SCAN+rVV10": -0.48, "optB88-vdW": -0.39, "RPBE": -0.38, "range": "0.10 eV, 24% of their mean size (0.09 eV without RPBE)", "signs": "agree"}, "rates": {"about": "By transition-state theory, at kT/h over the highest in free energy of the top and the two sides, with no tunnelling, diffusion or count of equivalent paths. Where two fragments meet, a constant is per site, and is to be multiplied by both coverages. The adsorbate's atoms vibrate harmonically on a rigid slab, with imaginary modes and those under 50 cm⁻¹ raised to that, which understates the entropy of what is loosely bound.", "°C": [200, 300, 400], "forward": {"rev-vdW-DF2_zero_point_change_to_the_top_eV": -0.05, "rev-vdW-DF2_prefactor_over_the_top_at_300_°C_per_s": "1.1e+13", "log10_rate_constant_per_s": {"rev-vdW-DF2": [2.7, 4.6, 5.9], "r²SCAN+rVV10": [2.6, 4.5, 5.8], "optB88-vdW": [2.8, 4.7, 6.0], "RPBE": [1.8, 3.8, 5.2], "range": [1.0, 0.9, 0.8], "range_without_RPBE": [0.2, 0.2, 0.2]}}, "backward": {"rev-vdW-DF2_zero_point_change_to_the_top_eV": -0.03, "rev-vdW-DF2_prefactor_over_the_top_at_300_°C_per_s": "4.6e+12", "log10_rate_constant_per_s": {"rev-vdW-DF2": [-2.1, 0.5, 2.3], "r²SCAN+rVV10": [-3.1, -0.3, 1.6], "optB88-vdW": [-1.9, 0.7, 2.5], "RPBE": [-2.8, -0.1, 1.8], "range": [1.2, 1.0, 0.9], "range_without_RPBE": [1.2, 1.0, 0.9]}}}, "in_rev-vdW-DF2": {"apart": {"CH2CHCH(CH2)O*": "C to 1 Ir (×3); O to 1 Ir", "CH2CHCHCH2*": "C to 1 Ir (×4)", "O*": "O to 3 Ir"}, "along_the_path": {"before": {"eV_against_the_top_on_the_structures_mesh": -0.46, "parting_C6–O11_Å": 1.48, "bonded": "C to 1 Ir (×3); O to 2 Ir"}, "top": {"eV_against_the_top_on_the_structures_mesh": 0.0, "parting_C6–O11_Å": 1.93, "bonded": "C to 1 Ir (×3); O to 3 Ir"}, "after": {"eV_against_the_top_on_the_structures_mesh": -1.18, "parting_C6–O11_Å": 2.78, "bonded": "C to 1 Ir (×4); O to 3 Ir"}}, "at_the_top": {"bonds_to_the_slab_Å": {"C1–Ir(s)": [2.12], "C4–Ir(s)": [2.18], "C8–Ir(s)": [2.15], "O11–Ir(s)": [2.02, 2.14, 2.29]}, "own_bonds_Å": {"C1–C4": 1.5, "C4–C6": 1.47, "C6–C8": 1.46}, "bader_charge_e": -0.73, "bader_charges_e": {"C1": -0.1, "C4": -0.07, "C6": 0.12, "C8": -0.12, "O11": -0.79}, "work_function_eV": {"clean": 5.75, "with_it": 4.77}, "d_band_centre_of_the_bonded_atoms_when_clean_eV": -2.13, "largest_move_of_a_slab_atom_Å": 0.23, "wavenumbers_cm-1": "433i 141 155 203 330 353 375 434 436 475 530 568 663 724 851 886 944 1000 1024 1044 1062 1113 1136 1317 1333 1378 1412 2929 2960 2999 3015 3024 3029", "structure_Å": "C1 0.00 0.00 2.14; H2 0.37 0.97 2.49; H3 0.53 -0.81 2.67; C4 -1.50 -0.08 2.24; H5 -1.97 0.79 2.72; C6 -2.09 -1.36 2.60; H7 -2.77 -1.40 3.47; C8 -1.40 -2.59 2.21; H9 -0.38 -2.59 2.63; H10 -1.92 -3.50 2.55; O11 -3.64 -1.23 1.45; Ir(s) 0.41 -0.20 0.08; Ir(s) -2.29 -0.15 0.20; Ir(s) -0.99 -2.63 0.09; Ir(s) -3.75 -2.64 0.01; Ir(s) -5.11 -0.20 0.03"}}, "run_times": ["a search for a fragment's poses with the learned potential PET-MAD (107 atoms): 729 s on 16 vCPUs (Intel Xeon).", "a search for a step's saddles with the learned potential PET-MAD (107 atoms): 2,198 s on 16 vCPUs (Intel Xeon).", "rev-vdW-DF2 search for a saddle and its ends in our DFT code, with the learned potential PET-MAD choosing the steps (107 atoms): 754 s on 16 vCPUs (AMD EPYC).", "rev-vdW-DF2 relaxation of a slab in our DFT code (96 atoms): 58 s on 16 vCPUs (AMD EPYC).", "rev-vdW-DF2 single point on a slab in our DFT code, with a search for lower electronic states, 3 runs (96 to 107 atoms): 30 to 491 s each on 16 vCPUs (AMD EPYC).", "r²SCAN+rVV10 single point on a slab in our DFT code, with a search for lower electronic states, 2 runs (96 to 107 atoms): 206 to 253 s each on 16 vCPUs (AMD EPYC).", "optB88-vdW single point on a slab in our DFT code, with a search for lower electronic states, 2 runs (96 to 107 atoms): 52 to 78 s each on 16 vCPUs (AMD EPYC).", "RPBE single point on a slab in our DFT code, with a search for lower electronic states, 2 runs (96 to 107 atoms): 39 to 64 s each on 16 vCPUs (AMD EPYC).", "searches for saddles and their ends with a learned potential, and not DFT (107 atoms): 21 s on one shared H100.", "rev-vdW-DF2 force constants of an adsorbate by finite differences in our DFT code, 2 runs (107 atoms): 647 to 3,690 s each on 16 vCPUs (AMD EPYC, Intel Xeon)."]}